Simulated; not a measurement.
{"step": "CH3OH* → CH3* + OH*", "face": "NiSi₂(111)", "about": "Part of a network of reactions for the thermal atomic layer deposition of NiSi2 on itself. The slab was cut from the crystal at rev-vdW-DF2's lattice (a = 5.437 Å), and is 10.9 Å thick, with its lowest 50% of atoms held and Si outermost. In rev-vdW-DF2 it had the lowest surface energy of 18 endings of 9 low-index faces that aren't polar, each in its smallest cell, at chemical potentials midway between those of the film's equilibria with its two neighbouring solids. In rev-vdW-DF2's tests of this slab with Cl, CO and an adatom, a finer k-mesh than the energies' moved an energy of adsorption by up to 0.02 eV (2.5%), a wider cell (where the site was the same) by 0.009 eV (1.1%), and more held layers by 0.01 eV (1.2%), where the percentages are of those energies' mean size.", "method": "Plane-wave PAW DFT in our DFT code. rev-vdW-DF2 made the structures and vibrations, from starts that learned potentials proposed, and r²SCAN+rVV10, optB88-vdW and RPBE are single points on those structures. optB88-vdW is close kin to rev-vdW-DF2, so their agreement shows little, and RPBE has no dispersion, so it binds large fragments too weakly. A star marks what is adsorbed. Each fragment is alone in its cell on a clean face, where a film that grows is crowded and rough. Energies are electronic, with no zero-point energy unless they say so. The slab is Ni36Si72, with its lowest 54 atoms held, in a cell of 1.15 nm² by 27.5 Å, with a dipole correction. Its k-mesh is 2×2 shifted for structures and 3×3 shifted for energies, which are extrapolated from a Gaussian smearing of 0.2 eV. Each energy had a search for lower electronic states. rev-vdW-DF2's also tested for a magnet, and the other methods have spin only where it found one. Wavenumbers are with the slab held still, so by the reduced mass the stretch of a bond to one of its atoms is too low, by up to about half where that atom is much the lighter. Reactants and products are each at their lowest found, and apart, from runs that aren't among those timed here. Free molecules and solids were relaxed in rev-vdW-DF2 too, in cells and meshes of their own, and each method has one cutoff for them and the slab. Atoms count as bonded within 1.22 times the sum of their covalent radii plus 0.1 Å, and hollows of different stacking aren't told apart.", "search": "The learned potential PET-MAD began 18 scans and 40 guesses with the bonds half made, and refined the lowest, which it also tried at 24 other places. Another learned potential climbed from 32 copies of the lowest tops. DFT tried 3 of the lowest paths, and a lower one may exist. Moves between sites and conformers are taken to be faster than the step. One calculator jumped between all these structures, which is the likely cause of any warning on its trajectory's energy.", "known_errors": ["Against 15 barriers of small molecules on Ru, Rh, Ir and NiAl, derived from measurements (three are those of functionals that match molecular beams, one of them RPBE), the mean absolute error was 0.41 eV (46% of the mean size) in rev-vdW-DF2, 0.50 (55%) in r²SCAN+rVV10, 0.35 (39%) in optB88-vdW and 0.16 (18%) in RPBE. On average rev-vdW-DF2 put the 7 from the gas 0.56 eV (77%) too low, the 5 splittings on the surface 0.29 eV (31%) too low and the 3 recombinations 0.28 eV (22%) too high. In rev-vdW-DF2, 29 differences between them of over 0.2 eV (0.87 on average) were 58% off, and 86% had the right sign. So rev-vdW-DF2 missed our pass mark (0.2 eV and 25%, with differences under 50% off and 85% right in sign). RPBE met it. Trends between faces are barely tested. No measured case had a halogen, a precursor or a large ligand, or was on Mo or a silicide.", "A random 162 steps were searched again on PET-MAD alone, about three times as hard and from another seed. In rev-vdW-DF2 its top was over 0.1 eV lower (about 14% of a typical barrier) in 24, and that much higher in 11. Only 10 of the lower ones were converged saddles that lead to the products, and those were at most 0.5 eV lower.", "As a test of the program alone, VASP made r²SCAN+rVV10 single points on the same structures for 1099 steps of smaller fragments without spin. Its barriers differed from our DFT code's by a mean 0.004 eV (0.6% of their mean size), and by at most 0.03."], "outcome": "The top is a saddle that was converged on DFT's forces, with a negative curvature along its mode. DFT relaxations from its two sides gave the structures before and after it. Those could stop at 0.05 eV/Å, so either may be a shelf and no true minimum.", "top_above_the_reactants_eV": {"rev-vdW-DF2": 0.87, "r²SCAN+rVV10": 0.83, "optB88-vdW": 0.8, "RPBE": 0.82, "range": "0.07 eV, 8% of their mean size (0.07 eV without RPBE)"}, "top_above_the_free_molecule_eV": {"rev-vdW-DF2": 0.39, "r²SCAN+rVV10": 0.24, "optB88-vdW": 0.31, "RPBE": 0.85, "range": "0.61 eV, 136% of their mean size (0.15 eV without RPBE)", "signs": "agree"}, "reaction_energy_eV": {"rev-vdW-DF2": -2.08, "r²SCAN+rVV10": -2.33, "optB88-vdW": -2.14, "RPBE": -2.09, "range": "0.25 eV, 12% of their mean size (0.25 eV without RPBE)", "signs": "agree"}, "rates": {"about": "By transition-state theory, at kT/h over the highest in free energy of the top and the two sides, with no tunnelling, diffusion or count of equivalent paths. Where two fragments meet, a constant is per site, and is to be multiplied by both coverages. The adsorbate's atoms vibrate harmonically on a rigid slab, with imaginary modes and those under 50 cm⁻¹ raised to that, which understates the entropy of what is loosely bound.", "°C": [200, 300, 400], "forward": {"rev-vdW-DF2_zero_point_change_to_the_top_eV": -0.16, "rev-vdW-DF2_prefactor_over_the_top_at_300_°C_per_s": "3.0e+13", "log10_rate_constant_per_s": {"rev-vdW-DF2": [5.7, 7.2, 8.2], "r²SCAN+rVV10": [6.1, 7.5, 8.5], "optB88-vdW": [6.5, 7.8, 8.8], "RPBE": [6.2, 7.6, 8.6], "range": [0.8, 0.6, 0.6], "range_without_RPBE": [0.8, 0.6, 0.6]}}, "backward": {"rev-vdW-DF2_zero_point_change_to_the_top_eV": -0.05, "rev-vdW-DF2_prefactor_over_the_top_at_300_°C_per_s": "3.7e+13", "log10_rate_constant_per_s": {"rev-vdW-DF2": [-17.3, -11.9, -8.0], "r²SCAN+rVV10": [-19.6, -13.8, -9.6], "optB88-vdW": [-17.2, -11.8, -8.0], "RPBE": [-17.0, -11.6, -7.8], "range": [2.6, 2.2, 1.8], "range_without_RPBE": [2.4, 2.0, 1.6]}}, "from_the_gas": {"about": "Of an ideal gas that is trapped at every collision, and then either leaves or takes this step, on 15 sites a nm².", "collisions_per_site_and_s_at_10_Pa": [14000.0, 13000.0, 12000.0], "log10_chance_per_collision": {"rev-vdW-DF2": [-5.9, -5.1, -4.5], "r²SCAN+rVV10": [-4.2, -3.8, -3.4], "optB88-vdW": [-5.0, -4.4, -3.9], "RPBE": [-10.8, -9.1, -8.0], "range": [6.6, 5.3, 4.6], "range_without_RPBE": [1.7, 1.3, 1.1]}}}, "in_rev-vdW-DF2": {"apart": {"CH3OH*": "O to 1 Si", "CH3*": "C to 1 Si", "OH*": "O to 1 Si"}, "along_the_path": {"before": {"eV_against_the_top_on_the_structures_mesh": -0.87, "parting_C1–O5_Å": 1.47, "bonded": "O to 1 Si"}, "top": {"eV_against_the_top_on_the_structures_mesh": 0.0, "parting_C1–O5_Å": 2.07, "bonded": "O to 1 Si"}, "after": {"eV_against_the_top_on_the_structures_mesh": -2.86, "parting_C1–O5_Å": 3.8, "bonded": "C to 1 Si; O to 1 Si"}}, "at_the_top": {"bonds_to_the_slab_Å": {"O5–Si(s)": [1.74]}, "own_bonds_Å": {"C1–H2": 1.09, "C1–H3": 1.09, "C1–H4": 1.09, "O5–H6": 0.98}, "bader_charge_e": -0.48, "bader_charges_e": {"C1": 0.03, "H2": 0.07, "H3": 0.06, "H4": 0.05, "O5": -1.26, "H6": 0.56}, "work_function_eV": {"clean": 4.74, "with_it": 4.17}, "moment_of_the_cell_μB": 0.56, "largest_move_of_a_slab_atom_Å": 0.03, "wavenumbers_cm-1": "384i 43 76 80 117 139 324 459 607 616 882 913 1361 1368 3013 3183 3201 3568", "structure_Å": "C1 0.00 0.00 3.01; H2 0.43 -0.99 2.89; H3 -0.91 0.24 2.47; H4 0.24 0.57 3.90; O5 1.36 0.92 1.74; H6 1.48 1.83 2.09; Si(s) 1.26 0.89 0.01"}}, "notes": ["No barrier was sought between the gas and its adsorbed state."], "run_times": ["a search for a fragment's poses with the learned potential PET-MAD (114 atoms): 486 s on 16 vCPUs (AMD EPYC).", "a search for a step's saddles with the learned potential PET-MAD (114 atoms): 2,326 s on 16 vCPUs (AMD EPYC).", "rev-vdW-DF2 search for a saddle and its ends in our DFT code, with the learned potential PET-MAD choosing the steps, 3 runs (114 atoms): 593 to 1,110 s each on 16 vCPUs (AMD EPYC).", "rev-vdW-DF2 relaxation of a slab in our DFT code (108 atoms): 33 s on 16 vCPUs (AMD EPYC).", "rev-vdW-DF2 single point on a slab in our DFT code, with a search for lower electronic states, 3 runs (108 to 114 atoms): 26 to 459 s each on 16 vCPUs (AMD EPYC).", "r²SCAN+rVV10 single point on a slab in our DFT code, with a search for lower electronic states (108 atoms): 128 s on 16 vCPUs (AMD EPYC).", "optB88-vdW single point on a slab in our DFT code, with a search for lower electronic states (108 atoms): 47 s on 16 vCPUs (AMD EPYC).", "RPBE single point on a slab in our DFT code, with a search for lower electronic states (108 atoms): 45 s on 16 vCPUs (AMD EPYC).", "searches for saddles and their ends with a learned potential, and not DFT (114 atoms): 40 s on one shared H100.", "r²SCAN+rVV10 single point on a slab in our DFT code, with a search for lower electronic states, 2 runs (114 atoms): 169 to 242 s each on 32 vCPUs (AMD EPYC).", "optB88-vdW single point on a slab in our DFT code, with a search for lower electronic states, 2 runs (114 atoms): 174 to 265 s each on 32 vCPUs (AMD EPYC).", "RPBE single point on a slab in our DFT code, with a search for lower electronic states, 2 runs (114 atoms): 144 to 150 s each on 32 vCPUs (AMD EPYC).", "rev-vdW-DF2 force constants of an adsorbate by finite differences in our DFT code, 2 runs (114 atoms): 599 to 987 s each on 16 vCPUs (AMD EPYC).", "rev-vdW-DF2 single point on a slab in our DFT code, with a search for lower electronic states (114 atoms): 190 s on 32 vCPUs (AMD EPYC)."]}